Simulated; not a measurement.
{"step": "Ni(tmeda)(C2H5)Cl* → Ni(tmeda)Cl* + C2H5*", "abbreviations": {"tmeda": "tetramethylethylenediamine, C6H16N2"}, "face": "NiAl(110)", "about": "Part of a network of reactions for the thermal atomic layer deposition of NiAl on itself. The slab was cut from the crystal at rev-vdW-DF2's lattice (a = 2.881 Å), and is 6.2 Å thick, with its lowest 50% of atoms held and Al and Ni outermost. In rev-vdW-DF2 it had the lowest surface energy of 8 endings of 5 low-index faces that aren't polar, each in its smallest cell, at chemical potentials midway between those of the film's equilibria with its two neighbouring solids. In rev-vdW-DF2's tests of this slab with Cl, CO and an adatom, a finer k-mesh than the energies' moved an energy of adsorption by up to 0.02 eV (1.2%), a wider cell (where the site was the same) by 0.01 eV (1.1%), and more held layers by 0.04 eV (2.9%), where the percentages are of those energies' mean size.", "method": "Plane-wave PAW DFT in our DFT code. rev-vdW-DF2 made the structures and vibrations, from starts that learned potentials proposed, and r²SCAN+rVV10, optB88-vdW and RPBE are single points on those structures. optB88-vdW is close kin to rev-vdW-DF2, so their agreement shows little, and RPBE has no dispersion, so it binds large fragments too weakly. A star marks what is adsorbed. Each fragment is alone in its cell on a clean face, where a film that grows is crowded and rough. Energies are electronic, with no zero-point energy unless they say so. The slab is Al56Ni56, with its lowest 56 atoms held, in a cell of 1.64 nm² by 25 Å, with a dipole correction. Its k-mesh is 2×2 shifted for structures and 3×3 for energies, which are extrapolated from a Gaussian smearing of 0.2 eV. Each energy had a search for lower electronic states. rev-vdW-DF2's also tested for a magnet, and the other methods have spin only where it found one. Wavenumbers are with the slab held still, so by the reduced mass the stretch of a bond to one of its atoms is too low, by up to about half where that atom is much the lighter. Reactants and products are each at their lowest found, and apart, from runs that aren't among those timed here. Atoms count as bonded within 1.22 times the sum of their covalent radii plus 0.1 Å, and hollows of different stacking aren't told apart.", "search": "The learned potential PET-MAD began 18 scans and 40 guesses with the bonds half made, and refined the lowest, which it also tried at 24 other places. Another learned potential climbed from 32 copies of the lowest tops. DFT tried 3 of the lowest paths, and a lower one may exist. Moves between sites and conformers are taken to be faster than the step. One calculator jumped between all these structures, which is the likely cause of any warning on its trajectory's energy.", "known_errors": ["Against 15 barriers of small molecules on Ru, Rh, Ir and NiAl, derived from measurements (three are those of functionals that match molecular beams, one of them RPBE), the mean absolute error was 0.41 eV (46% of the mean size) in rev-vdW-DF2, 0.50 (55%) in r²SCAN+rVV10, 0.35 (39%) in optB88-vdW and 0.16 (18%) in RPBE. On average rev-vdW-DF2 put the 7 from the gas 0.56 eV (77%) too low, the 5 splittings on the surface 0.29 eV (31%) too low and the 3 recombinations 0.28 eV (22%) too high. In rev-vdW-DF2, 29 differences between them of over 0.2 eV (0.87 on average) were 58% off, and 86% had the right sign. So rev-vdW-DF2 missed our pass mark (0.2 eV and 25%, with differences under 50% off and 85% right in sign). RPBE met it. Trends between faces are barely tested. No measured case had a halogen, a precursor or a large ligand, or was on Mo or a silicide.", "In all 26 whole reactions that were checked against tabulated enthalpies (of metal halides, carbonyls and RuO₄), all four methods put the way from the gaseous precursor to the film too far uphill, by a mean 1.6 to 1.9 eV a molecule (47% to 57% of the mean size). Their spread doesn't show this error, and how it's shared among the steps is unknown.", "A random 162 steps were searched again on PET-MAD alone, about three times as hard and from another seed. In rev-vdW-DF2 its top was over 0.1 eV lower (about 14% of a typical barrier) in 24, and that much higher in 11. Only 10 of the lower ones were converged saddles that lead to the products, and those were at most 0.5 eV lower.", "As a test of the program alone, VASP made r²SCAN+rVV10 single points on the same structures for 1099 steps of smaller fragments without spin. Its barriers differed from our DFT code's by a mean 0.004 eV (0.6% of their mean size), and by at most 0.03."], "outcome": "The top is a saddle that was converged on DFT's forces, with a negative curvature along its mode. DFT relaxations from its two sides gave the structures before and after it. Those could stop at 0.05 eV/Å, so either may be a shelf and no true minimum.", "top_above_the_reactants_eV": {"rev-vdW-DF2": 0.92, "r²SCAN+rVV10": 0.75, "optB88-vdW": 1.01, "RPBE": 1.17, "range": "0.42 eV, 44% of their mean size (0.26 eV without RPBE)"}, "reaction_energy_eV": {"rev-vdW-DF2": -0.8, "r²SCAN+rVV10": -0.72, "optB88-vdW": -0.78, "RPBE": -0.45, "range": "0.35 eV, 51% of their mean size (0.08 eV without RPBE)", "signs": "agree"}, "rates": {"about": "By transition-state theory, at kT/h over the highest in free energy of the top and the two sides, with no tunnelling, diffusion or count of equivalent paths. Where two fragments meet, a constant is per site, and is to be multiplied by both coverages. The adsorbate's atoms vibrate harmonically on a rigid slab, with imaginary modes and those under 50 cm⁻¹ raised to that, which understates the entropy of what is loosely bound.", "°C": [200, 300, 400], "forward": {"rev-vdW-DF2_zero_point_change_to_the_top_eV": -0.08, "rev-vdW-DF2_prefactor_over_the_top_at_300_°C_per_s": "4.5e+12", "log10_rate_constant_per_s": {"rev-vdW-DF2": [3.7, 5.3, 6.4], "r²SCAN+rVV10": [5.4, 6.7, 7.7], "optB88-vdW": [2.7, 4.5, 5.8], "RPBE": [0.9, 3.0, 4.5], "range": [4.5, 3.7, 3.2], "range_without_RPBE": [2.7, 2.2, 1.9]}}, "backward": {"rev-vdW-DF2_zero_point_change_to_the_top_eV": -0.03, "rev-vdW-DF2_prefactor_over_the_top_at_300_°C_per_s": "1.8e+12", "log10_rate_constant_per_s": {"rev-vdW-DF2": [-5.7, -2.6, -0.4], "r²SCAN+rVV10": [-3.2, -0.5, 1.4], "optB88-vdW": [-6.5, -3.2, -0.9], "RPBE": [-4.8, -1.8, 0.3], "range": [3.3, 2.7, 2.3], "range_without_RPBE": [3.3, 2.7, 2.3]}}}, "in_rev-vdW-DF2": {"apart": {"Ni(tmeda)(C2H5)Cl*": "Cl to 1 Al", "Ni(tmeda)Cl*": "Ni to 2 Al and 2 Ni; N to 1 Al; Cl to 1 Ni", "C2H5*": "C to 1 Al"}, "along_the_path": {"before": {"eV_against_the_top_on_the_structures_mesh": -0.72, "parting_Ni1–C2_Å": 1.93, "bonded": "Cl to 1 Ni"}, "top": {"eV_against_the_top_on_the_structures_mesh": 0.0, "parting_Ni1–C2_Å": 2.28, "bonded": "C to 1 Ni; Cl to 1 Ni"}, "after": {"eV_against_the_top_on_the_structures_mesh": -1.55, "parting_Ni1–C2_Å": 4.94, "bonded": "Ni to 2 Al and 2 Ni; C to 1 Al and 1 Ni; Cl to 1 Ni"}}, "at_the_top": {"bonds_to_the_slab_Å": {"C2–Ni(s)": [2.15], "Cl33–Ni(s)": [2.37]}, "own_bonds_Å": {"Ni1–C2": 2.28, "Ni1–H3": 1.78, "C2–C5": 1.51, "Ni1–N13": 2.04, "C9–N13": 1.48, "N13–C14": 1.48, "N13–C18": 1.49, "C18–C21": 1.51, "Ni1–N24": 2.09, "C21–N24": 1.48, "N24–C25": 1.48, "N24–C29": 1.48, "Ni1–Cl33": 2.23}, "bader_charge_e": -0.05, "bader_charges_e": {"Ni1": 0.57, "C2": -0.27, "C5": 0.03, "C9": 0.28, "N13": -0.92, "C14": 0.3, "C18": 0.3, "C21": 0.31, "N24": -0.93, "C25": 0.3, "C29": 0.28, "Cl33": -0.57}, "work_function_eV": {"clean": 4.87, "with_it": 3.05}, "d_band_centre_of_the_bonded_atoms_when_clean_eV": -1.54, "moment_of_the_cell_μB": 0.42, "largest_move_of_a_slab_atom_Å": 0.26, "wavenumbers_cm-1": "351i 32 45 54 60 70 80 95 118 148 161 171 182 202 203 209 225 241 243 247 268 279 288 296 300 339 380 393 435 445 462 477 587 647 719 758 785 867 923 933 974 988 990 996 1012 1027 1047 1075 1077 1098 1104 1143 1166 1191 1215 1222 1263 1269 1300 1334 1355 1369 1384 1386 1406 1409 1415 1421 1424 1426 1430 1437 1442 1445 1447 1449 1454 1461 2631 2876 2889 2893 2896 2899 2902 2911 2921 2978 2983 2985 2997 3004 3006 3012 3038 3044 3053 3060 3104", "structure_Å": "Ni1 0.00 0.00 3.23; C2 0.32 2.01 2.19; H3 0.08 0.99 1.75; H4 1.36 2.19 2.44; C5 -0.68 2.86 2.94; H6 -0.51 3.93 2.73; H7 -1.72 2.63 2.66; H8 -0.61 2.72 4.03; C9 3.02 0.29 3.33; H10 3.06 -0.44 2.50; H11 3.01 1.30 2.91; H12 3.93 0.18 3.95; N13 1.81 0.05 4.15; C14 1.75 1.10 5.20; H15 1.71 2.08 4.72; H16 2.65 1.05 5.85; H17 0.85 0.97 5.82; C18 1.97 -1.30 4.76; H19 2.79 -1.29 5.51; H20 2.26 -1.98 3.96; C21 0.67 -1.74 5.40; H22 0.40 -1.08 6.23; H23 0.77 -2.76 5.81; N24 -0.41 -1.69 4.39; C25 -1.72 -1.66 5.08; H26 -2.53 -1.66 4.34; H27 -1.83 -2.54 5.74; H28 -1.80 -0.74 5.69; C29 -0.37 -2.88 3.52; H30 -1.20 -2.84 2.80; H31 -0.45 -3.81 4.12; H32 0.57 -2.91 2.93; Cl33 -2.02 -0.12 2.27; Ni(s) 0.37 1.99 0.04; Ni(s) -2.05 0.21 -0.07"}}, "notes": ["Whatever has over nine atoms other than H is in a wider cell than the rest. Each energy is taken against its own cell's clean slab."], "run_times": ["a search for a fragment's poses with the learned potential PET-MAD (145 atoms): 1,138 s on 16 vCPUs (AMD EPYC).", "a search for a step's saddles with the learned potential PET-MAD (145 atoms): 1,802 s on 16 vCPUs (AMD EPYC).", "rev-vdW-DF2 search for a saddle and its ends in our DFT code, with the learned potential PET-MAD choosing the steps (145 atoms): 7,338 s on 16 vCPUs (AMD EPYC).", "rev-vdW-DF2 relaxation of a slab in our DFT code (112 atoms): 39 s on 16 vCPUs (AMD EPYC).", "rev-vdW-DF2 single point on a slab in our DFT code, with a search for lower electronic states, 2 runs (112 atoms): 30 to 340 s each on 16 vCPUs (AMD EPYC).", "r²SCAN+rVV10 single point on a slab in our DFT code, with a search for lower electronic states (112 atoms): 181 s on 16 vCPUs (AMD EPYC).", "optB88-vdW single point on a slab in our DFT code, with a search for lower electronic states (112 atoms): 49 s on 16 vCPUs (AMD EPYC).", "RPBE single point on a slab in our DFT code, with a search for lower electronic states (112 atoms): 39 s on 16 vCPUs (AMD EPYC).", "searches for saddles and their ends with a learned potential, and not DFT (145 atoms): 26 s on one shared H100.", "rev-vdW-DF2 single point on a slab in our DFT code, with a search for lower electronic states (145 atoms): 331 s on 32 vCPUs (AMD EPYC).", "r²SCAN+rVV10 single point on a slab in our DFT code, with a search for lower electronic states (145 atoms): 2,258 s on 32 vCPUs (Intel Xeon).", "optB88-vdW single point on a slab in our DFT code, with a search for lower electronic states (145 atoms): 286 s on 32 vCPUs (AMD EPYC).", "RPBE single point on a slab in our DFT code, with a search for lower electronic states (145 atoms): 175 s on 32 vCPUs (AMD EPYC).", "rev-vdW-DF2 force constants of an adsorbate by finite differences in our DFT code, 6 runs (145 atoms): 1,595 to 9,398 s each on 16 vCPUs (AMD EPYC, Intel Xeon)."]}